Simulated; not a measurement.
{"material": "amorphous Ge₄₈Sn₁₃Te₂₃Se₁₆", "nominal_atomic_percent": {"Ge": 48.0, "Se": 16.0, "Sn": 13.0, "Te": 23.0}, "how_its_cells_were_made": "A learned potential (a NEP) cooled 6 melts of about 100 atoms (starting temperature 1200 K) at 0.7 K/ps, under 0.3 GPa, and another, PET-MAD, annealed them. VASP, in r²SCAN+rVV10 without spin, then relaxed each glass's atoms and volume at 0 K. The melts were cooled under a load, which was chosen to bring six trial glasses near their measured densities. So fast a quench leaves more disorder than a real glass has, and the composition may really crystallise or unmix.", "cells": 6, "density": {"method": "The volume that VASP's r²SCAN+rVV10 gave after the learned potential's quench.", "known_error": "It was about 4% under the measured density in 32 chalcogenide glasses and films.", "g_per_cm3": 5.44}, "thermal_conductivity": {"method": "Calculated by the harmonic theory of Allen and Feldman, in r²SCAN+rVV10 without spin, by our plane-wave PAW DFT code. That relaxed each cell's atoms again at its volume, to 0.003 eV/Å, and found its force constants by perturbation theory, at 300 eV and Γ. They were interpolated to 4×4×4 wavevectors, with the long-ranged forces of the Born charges. Those forces are left out in cells 1, 2, 3, 4 and 5, where the filled and empty levels at that k-point, which may be a defect's, lie within 0.5 eV, and the levels there are smeared by 0.05 eV. A mode's diffusivity sums its couplings to the others by the heat flux, and we gave that sum's delta function a Gaussian's standard deviation of 0.36 to 0.38 meV, which is four spacings of the lower half of the modes. The modes have Bose–Einstein statistics, and the structure is frozen at every temperature. Anharmonicity, the long free paths of sound waves, any electrons' heat and a film's interfaces are left out.", "known_error": "It usually reads low, and it failed its check on changes. For about 35 chalcogenide glasses and films at room temperature, it gave a median of about 0.75 of the measured value, and 0.6 to 1.15 for eight in ten. Most bulk selenides read about 0.7, as did Ge₂Sb₂Te₅, the best-measured film, while one laboratory's films and two Te-rich glasses mostly read high. It followed the changes among bulk Ge–Ga–Se glasses, but among like tellurides it did worse than assuming none. Other temperatures are unchecked, and many such glasses soften or crystallise below 600 K.", "numerical_tests": "In tests on about ten chalcogenide cells, another k-point moved the value at 300 K by up to 4%, and the recommended 500 eV by about 1% at most. Leaving out the Born charges' forces lowered it by 2 to 6%. VASP's force constants, with our own sum, gave 7% more in one cell. Twice the atoms moved GeSe₂'s by −1 ± 3%.", "at_300_k_w_per_m_k": 0.196, "its_standard_error_over_the_cells": 0.004, "by_cell_at_300_k_w_per_m_k": {"1": 0.197, "2": 0.19, "3": 0.191, "4": 0.202, "5": 0.212, "6": 0.186}, "thermal_diffusivity_at_300_k_mm2_per_s": 0.139, "by_temperature_w_per_m_k": {"100 K": 0.177, "150 K": 0.189, "200 K": 0.193, "250 K": 0.195, "300 K": 0.196, "400 K": 0.198, "500 K": 0.198, "600 K": 0.199}}, "minimum_thermal_conductivity": {"method": "Cahill and Pohl's formula, for comparison, with the speeds of sound from Voigt's averages of VASP's r²SCAN+rVV10 elastic constants. For those a learned potential proposed how the ions follow a strain.", "known_error": "It reads high. For about 35 chalcogenides, the value at 300 K was a median 1.3 times the measured one, and 1.1 to 2.1 for eight in ten. Such cells' Young's moduli average about 14% under the measured ones, so the speeds are probably a little low.", "longitudinal_and_transverse_speeds_km_per_s": [3.03, 1.71], "at_300_k_w_per_m_k": 0.38, "at_high_temperature_w_per_m_k": 0.39}, "thermodynamics": {"method": "Our harmonic sums over the same r²SCAN+rVV10 modes of our DFT code, at constant volume.", "known_error": "They weren't checked against measurements. They leave out anharmonicity, expansion, the glass transition and the configurational entropy.", "heat_capacity_j_per_g_k": {"100 K": 0.2, "150 K": 0.232, "200 K": 0.247, "250 K": 0.255, "300 K": 0.259, "400 K": 0.264, "500 K": 0.266, "600 K": 0.268}, "vibrational_entropy_at_300_k_j_per_k_and_mole_of_atoms": 42.5, "zero_point_energy_mev_per_atom": 23.9}, "vibrations": {"method": "Our sums over the same harmonic r²SCAN+rVV10 modes and Allen–Feldman diffusivities of our DFT code, with the cells pooled. A participation ratio is 1 where all atoms share a mode's energy equally.", "known_error": "They weren't checked against measurements. In four cells of various glasses, VASP's wavenumbers agreed within about 5 cm⁻¹ (root mean square). So small a cell describes the lowest band poorly, and overstates a localised mode's participation ratio.", "columns": ["per cent of the modes", "their mean diffusivity in mm²/s", "per cent of the conductivity at 300 K", "their mean participation ratio at Γ", "per cent of the infrared intensity at Γ, by the Born charges of cell 6"], "by_wavenumber_per_cm": {"0 to 20": [1.2, 0.791, 6.9, 0.13, 0.4], "20 to 40": [7.4, 0.336, 18.6, 0.37, 3.3], "40 to 60": [12.4, 0.247, 22.9, 0.44, 5.4], "60 to 80": [13.6, 0.201, 20.2, 0.49, 7.4], "80 to 100": [10.8, 0.143, 11.5, 0.43, 13.2], "100 to 120": [7.4, 0.1, 5.4, 0.31, 13.7], "120 to 140": [7.0, 0.088, 4.5, 0.27, 12.3], "140 to 160": [6.3, 0.067, 3.0, 0.24, 7.4], "160 to 180": [6.6, 0.057, 2.7, 0.23, 10.5], "180 to 200": [5.9, 0.035, 1.5, 0.17, 7.2], "200 to 220": [5.8, 0.028, 1.1, 0.15, 7.7], "220 to 240": [5.3, 0.024, 0.9, 0.14, 6.4], "240 to 260": [5.2, 0.019, 0.6, 0.12, 1.6], "260 to 280": [3.9, 0.011, 0.3, 0.08, 2.6], "280 to 300": [1.3, 0.003, 0.0, 0.05, 1.1], "300 to 320": [0.1, 0.0, 0.0, 0.02, 0.0]}}, "run_times": ["r²SCAN+rVV10 relaxation, perturbation theory and Allen–Feldman sums in our DFT code, 5 runs (100 atoms): 813 to 903 s each on 16 vCPUs (AMD EPYC).", "r²SCAN+rVV10 relaxation, perturbation theory with a field and Allen–Feldman sums in our DFT code (100 atoms): 992 s on 16 vCPUs (AMD EPYC)."]}